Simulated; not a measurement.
{"formula": "CrRhO4", "space_group": "Cmmm", "property": "electric field gradients and quadrupole couplings", "method": {"name": "r²SCAN+U (U = 1 eV on Cr)", "program": "dft", "known_error": "In our tests on 74 crystals, none a known magnet or with a U, 83 quadrupole couplings lay typically 10% from the measured ones, but small ones can be far off, and in four salts with nearly degenerate d orbitals Fe's Mössbauer splittings were mostly 1.6 to 3 times too large."}, "notes": ["The gradients are for atoms at rest. Vzz is the tensor's principal value of largest size. A coupling is the size of eQVzz/h, for the isotope's tabulated quadrupole moment Q (Stone, IAEA, INDC(NDS)-0833, 2021). A site's number counts its element's sites in the structure's order.", "The gradients are those of the magnetic state, whose order, uneven filling of the orbitals or slight distortion can give a site a gradient or an asymmetry that the structure's symmetry forbids. Where it makes a site's atoms differ, the largest is given. An NQR line leaves out the hyperfine field of that order, which would split it.", "The remaining notes are on the crystal's structure and ground state.", "r²SCAN+U can choose the wrong magnetic order, or give one to a crystal that really has none."], "caution": "Some of these results are doubtful; see the notes after them.", "values": {"sites": {"Cr": {"Vzz_1e21_V_per_m2": -4.58, "asymmetry": 0.38, "isotope": "53Cr", "quadrupole_coupling_size_MHz": 16.6, "highest_NQR_line_MHz": 8.49}, "Rh": {"Vzz_1e21_V_per_m2": -9.31, "asymmetry": 0.37}, "O1": {"Vzz_1e21_V_per_m2": 5.44, "asymmetry": 0.34, "Vzz_axis": "along a (towards a neighbouring Rh)", "isotope": "17O", "quadrupole_coupling_size_MHz": 3.37, "highest_NQR_line_MHz": 0.989}, "O2": {"Vzz_1e21_V_per_m2": -5.82, "asymmetry": 0.11, "Vzz_axis": "along a", "isotope": "17O", "quadrupole_coupling_size_MHz": 3.6, "highest_NQR_line_MHz": 1.08}}}, "structure": {"cell": {"a": 6.296, "b": 6.311, "c": 3.011}, "sites": [["Cr", "2a", 0, 0, 0], ["Rh", "2c", 0.5, 0, 0.5], ["O", "4h", 0.1911, 0, 0.5], ["O", "4i", 0, 0.3003, 0]], "relaxed_in": "r²SCAN+U (U = 1 eV on Cr)", "starting_structure": "a calculated one, made by putting other elements into a structure from the Materials Project or the Crystallography Open Database and relaxing it with the learned potential PET-OMat"}, "ground_state": {"method": "r²SCAN+U", "program": "dft", "energy_above_hull_meV_per_atom": 4, "magnetic_order": "ferrimagnetic"}, "notes_on_the_results": {"notes": ["By Löwdin's projections, O1's p orbital along the axis of Vzz holds 1.55 electrons, and the two across it 1.67 each on average; O2's p orbital along the axis of Vzz holds 1.69 electrons, and the two across it 1.58 each on average. These counts move charge from anions to cations, so they compare only between sites with like neighbours, and to about 0.03 electron. In our tests an imbalance of under 0.2 electron followed the gradient poorly.", "At Cr and Rh, a coarser mesh of k-points may change the gradient by up to a quarter, or by 0.04 × 10²¹ V/m² where it is small.", "The remaining notes are on the crystal's structure and ground state.", "The electrons with a U may settle in several states, and this is the lowest that a search found in this cell.", "The crystal comes out as a metal with its U, which suits insulators: a U favours moments, and an order of charges or orbitals that would open a gap can be missed.", "The ground state leaves out spin–orbit coupling, which is strong on Rh, and can change or remove the moments, and with them the order and any gap."]}, "run_times": {"this_property": ["r²SCAN+U single point with electric field gradients, 2 runs (6 atoms, spin-polarised): 25 s (2,940 k-points) and 54 s (6,156 k-points) on 16 vCPUs (AMD EPYC).", "r²SCAN+U single point (6 atoms, 1,440 k-points, spin-polarised): 68 s on 4 vCPUs (AMD EPYC).", "Together these used 26 vCPU-minutes."]}}